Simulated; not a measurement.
{"formula": "MnRuP", "space_group": "P2_1/c", "property": "plasma frequency and Fermi velocity", "method": {"name": "r²SCAN", "program": "The DFT code and BoltzTraP2 26.3.1", "known_error": "In our tests on 28 metals, its plasma frequencies missed the measured ones by 13% in the median and were mostly too high, most of all in the magnets Fe and FeSn, at 1.7 and 2.6 times the measured."}, "notes": ["BoltzTraP2 interpolated the bands from 4122 irreducible k-points. The sums over the Fermi surface are at 300 K, without spin–orbit coupling. The plasma frequency is Drude's, unscreened. All electrons are taken to have one mean free path λ, which isn't calculated. Correlations that make electrons heavier are left out.", "These are the figures of the magnetic order that is given, and can change much with that order.", "The remaining notes are on the crystal's structure and ground state.", "r²SCAN can give a metal moments that are too large, or that the real one lacks, and can choose the wrong order."], "caution": "The crystal's structure or ground state is in some doubt; see the notes after the results.", "structure": {"cell": {"a": 3.803, "b": 5.757, "c": 7.613, "beta": 115.1}, "sites": [["Mn", "4e", 0.1929, 0.1362, 0.4443], ["Ru", "4e", 0.3949, 0.5239, 0.6646], ["P", "4e", 0.1416, 0.7389, 0.3743]], "relaxed_in": "r²SCAN", "starting_structure": "a calculated one from the Open Quantum Materials Database"}, "values": {"plasma_frequency_eV": 1.72, "rms_fermi_velocity_1e5_m_per_s": 1.5, "resistivity_times_mean_free_path_1e-16_ohm_m2": 27.8, "lowest_plasma_frequency_eV": 1.53, "highest_plasma_frequency_eV": 1.89, "resistivity_times_mean_free_path_along_best_axis_1e-16_ohm_m2": 22.7, "resistivity_times_mean_free_path_along_worst_axis_1e-16_ohm_m2": 34.8}, "ground_state": {"method": "r²SCAN", "program": "dft", "energy_above_hull_meV_per_atom": 212, "magnetic_order": "antiferromagnetic"}, "notes_on_the_results": {"notes": ["The plasma frequency is 1.89 eV at 9° from c, 1.71 along b and 1.53 at 9° from the normal to the bc plane, with a root mean square of 1.72. On their own k-mesh, these sums have 0.63 states per eV and atom at the Fermi level.", "The resistivity times λ is 22.7 × 10⁻¹⁶ Ω m² at 13° from c, 28.3 along b and 34.8 at 13° from the normal to the bc plane, with a harmonic mean of 27.8.", "The remaining notes are on the crystal's structure and ground state.", "The crystal's relaxation began in space group Pnma with 12 atoms in the primitive cell, and didn't keep that symmetry.", "The crystal lies 212 meV per atom above another structure of this formula, one built by analogy with a form of MnFeP, in space group Pnma.", "Against the structure on which the magnetic orders were first compared, the lowest one's relaxation strains the crystal by up to 4.7% and shifts atoms by up to 0.08 Å."]}, "run_times": {"this_property": ["r²SCAN single point with band energies, 23 runs (24 atoms, 360 k-points, spin-polarised): from 41 s (bands at 80 k-points) to 2.8 min (bands at 365 k-points) on 16 vCPUs (AMD EPYC), summing to 53 min.", "BoltzTraP2, band interpolation and Boltzmann transport, 4 runs (24 atoms): from 4 s (18 bands, 80 irreducible k-points) to 15 s (20 bands, 1,460 irreducible k-points) on 4 vCPUs (AMD EPYC), summing to 28 s.", "BoltzTraP2, band interpolation and Boltzmann transport (24 atoms, 20 bands, 4,122 irreducible k-points): 51 s on 32 vCPUs (AMD EPYC).", "Together these used 15 vCPU-hours."]}}